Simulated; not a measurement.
{"formula": "EuAg2Si2", "space_group": "I4/mmm", "property": "Mössbauer parameters", "of": {"nucleus": "151Eu"}, "method": {"name": "r²SCAN", "program": "dft", "known_error": "In our tests its isomer shifts missed 26 measured ones by 1.3 mm/s on average, of a range of 14."}, "notes": ["The parameters are for atoms at rest. Velocities are for the γ ray of 21.54 keV. The coupling is eQVzz, for the ground level's tabulated quadrupole moment Q of +903 mb (Stone, IAEA, INDC(NDS)-0833, 2021).", "The isomer shift is against EuF₃, from the density at the nucleus by a straight line that is fitted to the measured shifts of 26 sites. It spreads the shifts of Eu(II) about half as widely again as they are measured. For Eu(III) it has held only in oxides and a fluoride. Beside Cl and Br, r²SCAN left that ion partly divalent, and its shift 4 mm/s too low. We haven't compared this nucleus's calculated couplings with measured ones.", "Spin–orbit coupling is left out, which can move the gradients at and beside Eu. In our tests it moved some heavy elements' by next to nothing, and Bi's in Bi₂Se₃ by over half.", "The gradients are those of the magnetic state, whose order, uneven filling of the orbitals or slight distortion can give a site a gradient or an asymmetry that the structure's symmetry forbids.", "In a metal, Eu that is really trivalent or of intermediate valence can come out too nearly divalent, with a shift that is several mm/s too low.", "The remaining notes are on the crystal's structure and ground state.", "r²SCAN puts Eu's filled 4f levels too high, which narrows the gap of a compound of divalent Eu or closes it, and its volume can be 5% too small.", "r²SCAN can choose the wrong magnetic order in a metal."], "values": {"sites": {"Eu": {"isomer_shift_mm_per_s": -9.1, "quadrupole_coupling_mm_per_s": 6.26, "Vzz_1e21_V_per_m2": 4.98, "asymmetry": 0.1, "Vzz_axis": "along c"}}}, "structure": {"cell": {"a": 4.279, "c": 10.599}, "sites": [["Eu", "2a", 0, 0, 0], ["Ag", "4d", 0, 0.5, 0.25], ["Si", "4e", 0, 0, 0.3913]], "relaxed_in": "r²SCAN", "starting_structure": "a measured one from the Crystallography Open Database"}, "ground_state": {"method": "r²SCAN", "program": "dft", "energy_above_hull_meV_per_atom": 0, "magnetic_order": "antiferromagnetic"}, "notes_on_the_results": {"notes": ["No hyperfine field is given, since in our tests at Eu and Gd its contact part was 3 to 8 times the whole measured field."]}, "run_times": {"this_property": ["r²SCAN single point with electric field gradients, 2 runs (10 atoms, spin-polarised): 42 s (972 k-points) and 99 s (2,304 k-points) on 16 vCPUs (AMD EPYC)."]}}